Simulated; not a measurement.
{"formula": "AgPb2PaS5", "space_group": "Cmc2_1", "property": "band gap", "method": {"name": "HSE06, without phonons or spin–orbit coupling, but for the values that name the coupling", "program": "dft", "known_error": "In our three tests on gaps that end in an empty f level, HSE06 without spin–orbit coupling lay 0 to 1.1 eV above the measured optical gap."}, "notes": ["HSE06's band edges were sought on its k-mesh, at points where the ground state's bands lie at or near their edges, and where its own levels pointed to a narrower gap. So a place that symmetry doesn't fix is usually taken from those bands, and is only rough.", "The change that spin–orbit coupling makes to the gap is from HSE06 made self-consistent with it.", "Coordinates of k are in the reciprocal axes of the conventional cell.", "The remaining notes are on the crystal's structure and ground state.", "Few compounds of Pa have been made, so a missing competing phase is likelier than usual."], "structure": {"cell": {"a": 4.052, "b": 17.284, "c": 12.741}, "sites": [["Ag", "4a", 0, 0.0658, 0], ["Pb", "4a", 0, 0.393, 0.151], ["Pb", "4a", 0, 0.4067, 0.794], ["Pa", "4a", 0, 0.2845, 0.4253], ["S", "4a", 0, 0.0007, 0.1718], ["S", "4a", 0, 0.1325, 0.4452], ["S", "4a", 0, 0.2098, 0.0601], ["S", "4a", 0, 0.2305, 0.7879], ["S", "4a", 0, 0.4325, 0.3821]], "relaxed_in": "r²SCAN+rVV10", "starting_structure": "a calculated one from the Alexandria database"}, "values": {"band_gap_eV": 1.98, "gap_type": "indirect", "valence_top_at": "zone-boundary point k = (0, 1, 0)", "conduction_bottom_at": "near k = (0.5, 0.5, 0.33)", "least_direct_gap_eV": 2.27, "least_direct_gap_at": "Γ", "band_gap_with_spin_orbit_eV": 1.76, "least_direct_gap_with_spin_orbit_eV": 1.94}, "ground_state": {"method": "r²SCAN+rVV10", "program": "dft", "energy_above_hull_meV_per_atom": 4, "band_gap_eV": 1.28, "band_gap_with_spin_orbit_eV": 1.07, "magnetic_order": "none"}, "run_times": {"this_property": ["HSE06 single point with band energies (18 atoms, 60 k-points, bands at 4 k-points): 8.4 min on 32 vCPUs (Intel Xeon).", "HSE06 single point with band energies (18 atoms, 10 k-points, bands at 4 k-points): 2.0 min on 16 vCPUs (AMD EPYC).", "HSE06+SOC single point with band energies (18 atoms, 10 k-points, bands at 4 k-points): 10 min on 32 vCPUs (Intel Xeon).", "Together these used 10 vCPU-hours."]}}